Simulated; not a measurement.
{"formula": "BaMnSnF6", "space_group": "P3", "property": "lattice thermal conductivity", "of": {"temperature_K": 600}, "method": {"name": "the phonons' Boltzmann equation with three-phonon, four-phonon and isotope scattering but none by spins, and wave-like tunnelling between branches, on forces from r²SCAN+U", "program": "The DFT code, phono3py 4.13 and FourPhonon 1.3, with our own scripts for the force constants", "known_error": "In our tests near 300 K, some in PBEsol, crystals that were too anharmonic for this method or had imaginary modes came out at 0.3 to 4 times the measured value."}, "notes": ["The crystal is taken as perfectly ordered, and any mixing of its elements on one kind of site, as in a solid solution, would usually lower the conductivity, and greatly if their masses differ widely.", "An element's sites are numbered in the order in which the structure lists them.", "Wavevectors q are in the reciprocal axes of the conventional cell.", "The values leave out spin–orbit coupling.", "The remaining notes are on the crystal's structure and ground state.", "In our tests on five chlorides and bromides, the gap in r²SCAN with a U was up to 1.5 eV too narrow. We have tested no fluoride, whose gap may be several eV too narrow.", "r²SCAN+U can choose the wrong magnetic order, or give one to a crystal that really has none."], "caution": "Some of these results are doubtful; see the notes after them.", "values": {"conductivity_W_per_m_K": null}, "structure": {"cell": {"a": 6.056, "c": 4.402}, "sites": [["Ba", "1a", 0, 0, 0], ["Mn", "1b", "1/3", "2/3", 0.3502], ["Sn", "1c", "2/3", "1/3", 0.4294], ["F", "3d", 0.0827, 0.7726, 0.5275], ["F", "3d", 0.4547, 0.0252, 0.0979]], "relaxed_in": "r²SCAN+U (U = 1.7 eV on Mn)", "starting_structure": "a calculated one from the Alexandria database"}, "ground_state": {"method": "r²SCAN+U", "program": "dft", "energy_above_hull_meV_per_atom": 53, "magnetic_order": "antiferromagnetic", "kind_of_order_is_decided_in_this_method": false}, "notes_on_the_results": {"notes": ["The conductivity isn't settled, since in displacements as large as thermal motion's at 600 K the cubic forces are 35.2% of the harmonic ones, and we trust force constants of the lattice at rest only up to 30%. The fitted force constants give no imaginary phonon.", "Its phonons' widths are on average 26.3% of their frequencies, counting none as over 100%, where we trust this perturbation theory only up to 8%. Without four-phonon scattering, whose calculated rates are unsure once they are so high, the mean width would be 16.9%. The solution itself came to 0.85 W/(m K), as a mean over directions. That and the figures below may be far off, and count as no values. In our tests, crystals that were too anharmonic mostly came out at 0.4 to 0.9 times their measured conductivities, but CuI at 4 times. The force constants were fitted to the forces in 78 randomly displaced supercells, with Born charges found by perturbation theory with PBEsol+U, on the crystal as relaxed in that, with a U of 3.9 eV on Mn.", "By direction, the solution came to 0.96 W/(m K) in the plane of a and b, and 0.63 along c.", "The forces are those of the antiferromagnetic state that was calculated, at 0 K. Its spins then have less symmetry than the crystal, so the fit averages the force constants over their domains, and misses the harmonic forces by 0.7%. Heat that the spins carry is left out, and so is their scattering of phonons. That scattering would lower the lattice's part, above all where the spins are disordered. In our test at 300 K, MnF₂, MnO and MnTe, and NiO and Fe₂O₃ with a U, came out at 0.7 to 1.4 times their measured conductivities, but Cr₂O₃ at 3.4 times.", "The heat capacity is 2.60 MJ/(m³ K). In displacements as large as classical thermal motion's, the cubic forces are 35% of the harmonic ones. The strongest bonds set that figure, which says little of a loosely held atom. Over all the modes, most of which carry little heat, the phonons' widths are on average 26.3% of their frequencies, and would be 16.9% without four-phonon scattering. Four-phonon collisions make 32% of the scattering of those that carry the heat.", "Half of the heat is carried by phonons below 36 cm⁻¹, and nine tenths below 147, in a spectrum that reaches 436. Half is carried by free paths of over 3.8 nm, in modes that hold 0.48% of the heat capacity. Half is carried by phonons that are faster than 2.1 km/s, and half by those that live longer than 1.9 ps. These medians follow whichever modes still carry the heat, so more scattering can raise them.", "By frequency, in steps of 50 cm⁻¹ from zero, the shares of the heat are 69, 17, 5, 2, 2 and 2%, with 3% above 300. By branch, counted from the lowest at each wavevector, the first 6 carry 25, 32, 24, 2, 1 and 2%, and the other 21 together 15%.", "These are the 8 modes with the largest shares of the heat on this mesh of 1,053 wavevectors, each with its number of equivalent wavevectors, its frequency, speed and lifetime, and their joint share: branch 2 at q = (1/9, 0, 0), ×6, 17 cm⁻¹, 2.4 km/s, 9.1 ps, 6.2%; branch 1 at q = (1/9, 0, 0), ×6, 15 cm⁻¹, 2.1 km/s, 11 ps, 6.0%; branch 3 at q = (1/9, 0, 0), ×6, 29 cm⁻¹, 4.0 km/s, 2.5 ps, 4.7%; branch 3 at q = (0, 0, 1/13), ×2, 21 cm⁻¹, 3.6 km/s, 7.5 ps, 3.3%; branch 2 at q = (1/9, 0, 1/13), ×6, 19 cm⁻¹, 2.1 km/s, 6.6 ps, 3.0%; branch 3 at q = (1/9, 0, 1/13), ×6, 37 cm⁻¹, 3.8 km/s, 1.9 ps, 2.7%; branch 2 at q = (0, 1/9, 1/13), ×6, 21 cm⁻¹, 2.4 km/s, 4.8 ps, 2.6%; branch 3 at q = (0, 1/9, 1/13), ×6, 36 cm⁻¹, 3.7 km/s, 1.9 ps, 2.5%. The modes nearest Γ also stand for the longer waves that the mesh misses, so their shares, and those of the lowest frequencies, depend on the mesh. The four-phonon rates are sampled at random, so the lifetime and share of a mode that is scattered mostly that way can be far off.", "It would be 16% higher without four-phonon scattering, the same with one isotope of each element, and the same by relaxation times. Tunnelling between modes gives 69% of it, or 0.58 W/(m K), which is left out of the shares of the heat above. Our own correction for the longest sound waves, which phono3py's mesh samples poorly, gives 5% of the conductivity. In grains of 100 nm, whose walls scatter every phonon, it is 0.83 W/(m K), or 98% as much. That includes 0.58 W/(m K) of tunnelling, which was calculated again with the walls' scattering added to the modes' widths. Of the heat in those grains, tunnelling aside, half is carried below 37 cm⁻¹ and nine tenths below 159, and the lowest three branches carry 79%. With tunnelling, the conductivity within such a grain is 0.93 W/(m K) along a, 0.93 along b and 0.61 along c. Tunnelling isn't calculated again for the mean values without four-phonon scattering and with one isotope of each element, but is held at 0.58 W/(m K).", "By the fitted force constants, the lowest optical mode at Γ is 80 cm⁻¹, moving the atoms mostly perpendicular to c, with 60% of its kinetic energy on F (52% on F1) and 39% on Sn; and the lowest mode of the waves that double the cell, at L, is 30 cm⁻¹, with 48% of its kinetic energy on Ba, 24% on F (13% on F2 and 12% on F1) and 19% on Mn. Under 40 cm⁻¹ the fit can be off by tens of cm⁻¹, and can hide a weak instability. A mode can be low because its atoms are heavy, so these shares needn't show which atom is held most loosely.", "At 600 K its phonons are strongly damped. Heat then also shifts their frequencies, which is left out, and can change the value by a third or more.", "A separate calculation of its harmonic spectrum, by frozen waves, found no imaginary mode at its own wavevectors.", "The remaining notes are on the crystal's structure and ground state.", "The magnetic order is undecided, since the lowest states are too close to rank with confidence.", "The gap depends on the order: in r²SCAN+U and on the same k-points, another state, with a net moment of 5.0 μB per formula unit, has a gap that is 0.05 eV narrower."]}, "run_times": {"this_property": ["Drawing of randomly displaced supercells: 2 s on 4 vCPUs (Intel Xeon).", "r²SCAN+U single point, 82 runs (spin-polarised): from 10 s (54 atoms, 4 k-points) to 45 s (90 atoms, 2×2×2 k-mesh) on 16 vCPUs, summing to 31 min.", "PBEsol+U single point (18 atoms, 36 k-points, spin-polarised): 23 s on 4 vCPUs (AMD EPYC).", "PBEsol+U single point (18 atoms, 150 k-points, spin-polarised): 23 s on 16 vCPUs (AMD EPYC).", "PBEsol+U relaxation (18 atoms, 36 k-points, spin-polarised, 6 steps): 17 s on 16 vCPUs (AMD EPYC).", "PBEsol+U single point with band energies, 2 runs (18 atoms, 150 k-points, spin-polarised): 43 s (bands at 77 k-points) and 83 s (bands at 155 k-points) on 16 vCPUs.", "PBEsol+U DFPT permittivity and Born charges with their ground state (18 atoms, 36 k-points, further k-points of its own for the field's response, spin-polarised): 38 s on 16 vCPUs (AMD EPYC).", "phono3py and FourPhonon, phonon Boltzmann transport with three-phonon scattering and randomly sampled four-phonon processes, after a fit of force constants to given forces (9 atoms, 1,053 three-phonon q-points): 3.7 min on 16 vCPUs (AMD EPYC).", "Together these used 10 vCPU-hours."]}}